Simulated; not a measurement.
{"material": "amorphous Zr₀.₆Hf₀.₄O₂ on GaP", "family": "amorphous insulators on silicon, germanium and other cubic channels", "design": {"channel": "GaP", "host": "Zr", "guest": "Hf", "share": 0.4, "nitrogen": 0}, "what": "one periodic stack of amorphous Zr₀.₆Hf₀.₄O₂ and GaP(001), with two interfaces", "formula": "Ga48Hf16Zr24O92P40", "method": "A stack is periodic, with two abrupt interfaces on GaP(001), and has no native oxide, interlayer, hydrogen or fixed charge. Both of the channel's faces end in Ga. The insulator has just enough extra anions to take the electrons of the faces' cut bonds. The insulator was melted and quenched between the faces by the learned potential PET-MAD, with every mass set to 25 u, under restraints that keep the channel whole, its back bonds free of anions, the anions apart and the film unpolarised. Then r²SCAN relaxed it for up to about eight steps at one k-point, with the channel's inner planes held, and lined up the two sides by the potentials at their atoms. The insulator's edges are medians over 6 cells of the glass alone, which PET-MAD quenched and r²SCAN relaxed. They are from PBE0 with 1/ε∞ of exact exchange, in one snapshot of PET-MAD's zero-point and 300 K vibrations. The channel's edges are HSE06's at r²SCAN's lattice, with the valence edge raised as spin–orbit coupling raises r²SCAN's. The code is our DFT code, but for the channel's lattice and spin–orbit shift and the glass's ε∞, which are VASP's.", "check_against_measurements": {"summary": "This method failed its check, against internal photoemission from one group on 12 channels and photoemission from seven groups on silicon. Between channels, a change in the insulator's conduction edge over the channel's valence edge was 0.68 eV off (root mean square), where 0.5 was allowed and predicting no change gives 0.70. A change of insulator was 0.69 eV off for electrons, against 0.64, and 0.87 for holes, against 0.92. Without silica, both were about twice as far off as predicting no change. Against internal photoemission, the conduction edges of insulators other than silica lay 0.5 eV too low on silicon, on average, and 0.5 eV too high on germanium. Barriers for holes were 0.7 eV too high on average, and Al₂O₃'s and HfO₂'s on silicon 0.9 to 2.3 eV too high. Nine of the alloy channels weren't compared, SiGe among them. The channel's gap, which the barrier for electrons subtracts, is unchecked, as are the density, the permittivity and the bonds.", "properties": {}}, "caveats": ["The potential feels no long-range field, and it sets where the ions near the interface end up, and so the interface's dipole. Melting eight pairs again in r²SCAN moved their mean barriers by up to 0.7 eV, and the standard errors leave that out.", "A stack has a gap if r²SCAN gives it over 0.3 eV at its one k-point. The others are averaged in, and the mean is unsound if they are the majority.", "By our own rule, a cell is partly crystallised if its cations' strongest Bragg peak is over half a perfect crystal's. Glassy ones have 0.15 to 0.4 of it, and some lie between.", "The hybrid's gaps of these glasses can miss those of real films by about 2 eV either way. Silica's is 9.9 eV against a measured 8.9 (Afanas'ev and Stesmans, 2000)."], "this_stack": {"electron_barrier_ev": 1.01, "hole_barrier_ev": 2.386, "r2scan_gap_at_one_k_point_ev": 2.072}, "mean_of_all_stacks": {"electron_barrier_ev": 1.153, "hole_barrier_ev": 2.243, "percent_with_a_gap": 100.0}, "partly_crystallised": false, "strongest_bragg_peak_of_the_cations": 0.339, "mean_atom_of_the_channel_faces": {"bonds_to_insulator_anions": 2.125, "bonds_to_insulator_cations": 0.0, "bonds_along_the_face": 0.0, "share_with_under_four_bonds": 0.0}, "largest_force_left_ev_angstrom": 0.311, "quench_ps": 13.8, "structure_from_learned_potential": {"lattice_angstrom": [[10.9, 0.0, 0.0], [0.0, 10.9, 0.0], [0.0, 0.0, 30.445]], "sites_fractional": [["Ga", 0.9921, 0.987, 0.4486], ["Ga", 0.1637, 0.2327, 0.4706], ["Ga", 0.9708, 0.4967, 0.4459], ["Ga", 0.2924, 0.7853, 0.442], ["Ga", 0.4872, 0.0246, 0.4423], ["Ga", 0.7728, 0.2564, 0.4472], ["Ga", 0.568, 0.5251, 0.4512], ["Ga", 0.7799, 0.76, 0.4478], ["P", 0.1223, 0.3738, 0.4113], ["P", 0.3603, 0.146, 0.402], ["P", 0.1374, 0.8871, 0.4016], ["P", 0.4043, 0.6278, 0.4086], ["P", 0.6338, 0.3706, 0.402], ["P", 0.8784, 0.1187, 0.4019], ["P", 0.6336, 0.8873, 0.4088], ["P", 0.8819, 0.6352, 0.3974], ["Ga", 0.0045, 0.252, 0.3595], ["Ga", 0.258, 0.0114, 0.3567], ["Ga", 0.0123, 0.7595, 0.357], ["Ga", 0.2599, 0.5022, 0.3636], ["Ga", 0.4987, 0.2514, 0.3583], ["Ga", 0.7496, 0.002, 0.3578], ["Ga", 0.5111, 0.7564, 0.3598], ["Ga", 0.7525, 0.5014, 0.3569], ["P", 0.125, 0.125, 0.3133], ["P", 0.375, 0.375, 0.3133], ["P", 0.125, 0.625, 0.3133], ["P", 0.375, 0.875, 0.3133], ["P", 0.625, 0.125, 0.3133], ["P", 0.875, 0.375, 0.3133], ["P", 0.625, 0.625, 0.3133], ["P", 0.875, 0.875, 0.3133], ["Ga", 0.0, 0.0, 0.2685], ["Ga", 0.25, 0.25, 0.2685], ["Ga", 0.0, 0.5, 0.2685], ["Ga", 0.25, 0.75, 0.2685], ["Ga", 0.5, 0.0, 0.2685], ["Ga", 0.75, 0.25, 0.2685], ["Ga", 0.5, 0.5, 0.2685], ["Ga", 0.75, 0.75, 0.2685], ["P", 0.125, 0.375, 0.2238], ["P", 0.375, 0.125, 0.2238], ["P", 0.125, 0.875, 0.2238], ["P", 0.375, 0.625, 0.2238], ["P", 0.625, 0.375, 0.2238], ["P", 0.875, 0.125, 0.2238], ["P", 0.625, 0.875, 0.2238], ["P", 0.875, 0.625, 0.2238], ["Ga", 0.0, 0.25, 0.179], ["Ga", 0.25, 0.0, 0.179], ["Ga", 0.0, 0.75, 0.179], ["Ga", 0.25, 0.5, 0.179], ["Ga", 0.5, 0.25, 0.179], ["Ga", 0.75, 0.0, 0.179], ["Ga", 0.5, 0.75, 0.179], ["Ga", 0.75, 0.5, 0.179], ["P", 0.125, 0.125, 0.1343], ["P", 0.375, 0.375, 0.1343], ["P", 0.125, 0.625, 0.1343], ["P", 0.375, 0.875, 0.1343], ["P", 0.625, 0.125, 0.1343], ["P", 0.875, 0.375, 0.1343], ["P", 0.625, 0.625, 0.1343], ["P", 0.875, 0.875, 0.1343], ["Ga", 0.0038, 0.9981, 0.0875], ["Ga", 0.2557, 0.2409, 0.0889], ["Ga", 0.9992, 0.5033, 0.0902], ["Ga", 0.2464, 0.751, 0.0897], ["Ga", 0.5051, 0.9955, 0.0859], ["Ga", 0.7577, 0.2408, 0.089], ["Ga", 0.5031, 0.4994, 0.092], ["Ga", 0.7502, 0.748, 0.0867], ["P", 0.1287, 0.3726, 0.0489], ["P", 0.3795, 0.1162, 0.0384], ["P", 0.1258, 0.8723, 0.0417], ["P", 0.3737, 0.6203, 0.0492], ["P", 0.6311, 0.3737, 0.0495], ["P", 0.8839, 0.1197, 0.0379], ["P", 0.6257, 0.8694, 0.0353], ["P", 0.8817, 0.6281, 0.044], ["Ga", 0.9972, 0.2782, 0.9993], ["Ga", 0.2691, 0.9663, 0.9931], ["Ga", 0.0042, 0.7571, 0.9883], ["Ga", 0.268, 0.4779, 0.0054], ["Ga", 0.4989, 0.2687, 0.0035], ["Ga", 0.7791, 0.9771, 0.9901], ["Ga", 0.4734, 0.7418, 0.9973], ["Ga", 0.769, 0.4788, 0.0045], ["Hf", 0.993, 0.2422, 0.8393], ["O", 0.1449, 0.3631, 0.6951], ["Zr", 0.1454, 0.6882, 0.8213], ["O", 0.8923, 0.316, 0.8906], ["Hf", 0.1461, 0.8808, 0.7166], ["O", 0.4502, 0.6289, 0.9505], ["O", 0.125, 0.3503, 0.8676], ["O", 0.094, 0.0347, 0.6698], ["O", 0.9446, 0.8947, 0.7328], ["O", 0.7546, 0.1574, 0.5933], ["O", 0.9066, 0.9287, 0.637], ["Zr", 0.1052, 0.9497, 0.604], ["O", 0.4729, 0.0247, 0.5657], ["Zr", 0.2039, 0.4346, 0.5477], ["O", 0.7024, 0.4448, 0.7634], ["O", 0.6909, 0.6319, 0.4755], ["O", 0.2769, 0.598, 0.6592], ["O", 0.1304, 0.6022, 0.88], ["Zr", 0.6481, 0.0915, 0.5405], ["O", 0.2454, 0.8088, 0.8695], ["O", 0.9622, 0.8841, 0.8785], ["Zr", 0.302, 0.3964, 0.6556], ["O", 0.3904, 0.2852, 0.8905], ["O", 0.7124, 0.9244, 0.5376], ["Zr", 0.0249, 0.4675, 0.9162], ["O", 0.9581, 0.2154, 0.6957], ["Hf", 0.1306, 0.931, 0.8968], ["O", 0.3914, 0.3845, 0.9772], ["O", 0.7148, 0.7936, 0.6286], ["O", 0.8098, 0.6693, 0.5643], ["O", 0.3765, 0.4509, 0.7139], ["O", 0.1473, 0.4448, 0.6157], ["O", 0.9272, 0.4561, 0.7169], ["O", 0.2869, 0.6007, 0.7926], ["O", 0.7644, 0.0656, 0.9362], ["O", 0.022, 0.1556, 0.777], ["O", 0.6486, 0.5127, 0.6689], ["O", 0.1884, 0.6944, 0.475], ["O", 0.3791, 0.9121, 0.4744], ["Hf", 0.7654, 0.6135, 0.6305], ["O", 0.335, 0.333, 0.5784], ["O", 0.962, 0.5783, 0.5013], ["O", 0.4867, 0.3302, 0.6468], ["O", 0.8596, 0.5598, 0.88], ["Zr", 0.7918, 0.9526, 0.8811], ["O", 0.1767, 0.6195, 0.5597], ["O", 0.5957, 0.2861, 0.9529], ["O", 0.7653, 0.1279, 0.7605], ["O", 0.623, 0.3931, 0.8767], ["Zr", 0.459, 0.5357, 0.8178], ["O", 0.163, 0.8611, 0.7903], ["O", 0.7555, 0.9039, 0.815], ["O", 0.5822, 0.4259, 0.5024], ["Hf", 0.4127, 0.1511, 0.6185], ["O", 0.8587, 0.8358, 0.9675], ["O", 0.0463, 0.1123, 0.4858], ["O", 0.9595, 0.6192, 0.9518], ["O", 0.3216, 0.425, 0.4983], ["Zr", 0.7953, 0.5298, 0.8177], ["O", 0.8388, 0.6917, 0.6883], ["O", 0.7518, 0.0566, 0.6796], ["O", 0.9205, 0.844, 0.4791], ["O", 0.3359, 0.0817, 0.8411], ["Zr", 0.818, 0.3058, 0.7399], ["Hf", 0.5612, 0.4419, 0.7197], ["Hf", 0.3195, 0.0048, 0.5303], ["Hf", 0.886, 0.1207, 0.6393], ["O", 0.7013, 0.8013, 0.8972], ["O", 0.2322, 0.0418, 0.741], ["O", 0.5046, 0.6164, 0.7517], ["Zr", 0.8894, 0.0195, 0.7837], ["O", 0.625, 0.6186, 0.8294], ["O", 0.0039, 0.243, 0.6083], ["Zr", 0.4766, 0.2051, 0.8358], ["O", 0.1276, 0.8032, 0.9451], ["O", 0.4668, 0.8366, 0.8058], ["O", 0.9903, 0.6012, 0.8019], ["O", 0.549, 0.2431, 0.571], ["O", 0.3924, 0.5459, 0.8792], ["O", 0.1192, 0.6851, 0.7265], ["O", 0.5367, 0.1426, 0.4875], ["O", 0.152, 0.8151, 0.6502], ["Zr", 0.8302, 0.8519, 0.5779], ["Hf", 0.9451, 0.6261, 0.7368], ["O", 0.2569, 0.0569, 0.5937], ["O", 0.883, 0.3589, 0.8017], ["Zr", 0.7202, 0.2493, 0.9052], ["Hf", 0.446, 0.303, 0.5178], ["Zr", 0.0635, 0.733, 0.5157], ["O", 0.0145, 0.7824, 0.5818], ["O", 0.9578, 0.037, 0.5716], ["Hf", 0.9937, 0.3828, 0.6542], ["O", 0.6272, 0.1372, 0.864], ["O", 0.1921, 0.5406, 0.956], ["Hf", 0.3399, 0.962, 0.7913], ["O", 0.1041, 0.1092, 0.8714], ["O", 0.6767, 0.5433, 0.9553], ["Zr", 0.3205, 0.6403, 0.7249], ["O", 0.1022, 0.2995, 0.9498], ["O", 0.4814, 0.0884, 0.7733], ["O", 0.7863, 0.1721, 0.5022], ["O", 0.3575, 0.8367, 0.9682], ["Zr", 0.6316, 0.7806, 0.7882], ["O", 0.501, 0.0706, 0.6655], ["O", 0.6338, 0.2693, 0.7156], ["O", 0.67, 0.4988, 0.5859], ["Zr", 0.7763, 0.5096, 0.5252], ["Zr", 0.7906, 0.6696, 0.9275], ["Zr", 0.7915, 0.8714, 0.6876], ["O", 0.8092, 0.3258, 0.6538], ["Hf", 0.1416, 0.1749, 0.7087], ["Zr", 0.657, 0.3408, 0.6175], ["O", 0.8712, 0.0999, 0.8449], ["Zr", 0.2753, 0.6798, 0.9224], ["O", 0.2973, 0.1729, 0.5042], ["O", 0.9512, 0.5602, 0.6327], ["O", 0.8474, 0.3677, 0.5563], ["Zr", 0.2197, 0.2204, 0.9056], ["O", 0.2184, 0.0496, 0.9421], ["O", 0.8823, 0.3829, 0.9743], ["Hf", 0.5043, 0.4538, 0.9253], ["O", 0.1761, 0.8934, 0.539], ["O", 0.2821, 0.2072, 0.6634], ["O", 0.8439, 0.3996, 0.4679], ["O", 0.0841, 0.3208, 0.5197], ["Hf", 0.5973, 0.0845, 0.7203], ["O", 0.7903, 0.6718, 0.7729], ["O", 0.6487, 0.8911, 0.7313], ["O", 0.3241, 0.8219, 0.7245], ["Hf", 0.94, 0.2129, 0.5418], ["O", 0.4718, 0.3645, 0.7982], ["Zr", 0.1217, 0.6447, 0.6219]]}, "structure_after_r2scan": {"lattice_angstrom": [[10.9, 0.0, 0.0], [0.0, 10.9, 0.0], [0.0, 0.0, 30.445]], "sites_fractional": [["Ga", 0.9771, 0.981, 0.4502], ["Ga", 0.1406, 0.2286, 0.475], ["Ga", 0.9537, 0.4861, 0.4506], ["Ga", 0.2798, 0.78, 0.4431], ["Ga", 0.4739, 0.0202, 0.4455], ["Ga", 0.7558, 0.2487, 0.4512], ["Ga", 0.5529, 0.5199, 0.4515], ["Ga", 0.764, 0.7505, 0.4483], ["P", 0.108, 0.3659, 0.414], ["P", 0.3555, 0.1446, 0.4025], ["P", 0.1281, 0.8851, 0.4027], ["P", 0.3947, 0.6254, 0.4088], ["P", 0.6251, 0.3665, 0.4031], ["P", 0.8668, 0.1161, 0.4041], ["P", 0.6232, 0.8837, 0.41], ["P", 0.8754, 0.6279, 0.3996], ["Ga", 0.9976, 0.2469, 0.3607], ["Ga", 0.2539, 0.0079, 0.3576], ["Ga", 0.006, 0.7535, 0.3581], ["Ga", 0.2528, 0.4968, 0.3646], ["Ga", 0.4946, 0.2468, 0.3582], ["Ga", 0.7436, 0.9971, 0.3585], ["Ga", 0.5053, 0.7528, 0.36], ["Ga", 0.7484, 0.4964, 0.3578], ["P", 0.125, 0.125, 0.3133], ["P", 0.375, 0.375, 0.3133], ["P", 0.125, 0.625, 0.3133], ["P", 0.375, 0.875, 0.3133], ["P", 0.625, 0.125, 0.3133], ["P", 0.875, 0.375, 0.3133], ["P", 0.625, 0.625, 0.3133], ["P", 0.875, 0.875, 0.3133], ["Ga", 0.0, 0.0, 0.2685], ["Ga", 0.25, 0.25, 0.2685], ["Ga", 0.0, 0.5, 0.2685], ["Ga", 0.25, 0.75, 0.2685], ["Ga", 0.5, 0.0, 0.2685], ["Ga", 0.75, 0.25, 0.2685], ["Ga", 0.5, 0.5, 0.2685], ["Ga", 0.75, 0.75, 0.2685], ["P", 0.125, 0.375, 0.2238], ["P", 0.375, 0.125, 0.2238], ["P", 0.125, 0.875, 0.2238], ["P", 0.375, 0.625, 0.2238], ["P", 0.625, 0.375, 0.2238], ["P", 0.875, 0.125, 0.2238], ["P", 0.625, 0.875, 0.2238], ["P", 0.875, 0.625, 0.2238], ["Ga", 0.0, 0.25, 0.179], ["Ga", 0.25, 0.0, 0.179], ["Ga", 0.0, 0.75, 0.179], ["Ga", 0.25, 0.5, 0.179], ["Ga", 0.5, 0.25, 0.179], ["Ga", 0.75, 0.0, 0.179], ["Ga", 0.5, 0.75, 0.179], ["Ga", 0.75, 0.5, 0.179], ["P", 0.125, 0.125, 0.1343], ["P", 0.375, 0.375, 0.1343], ["P", 0.125, 0.625, 0.1343], ["P", 0.375, 0.875, 0.1343], ["P", 0.625, 0.125, 0.1343], ["P", 0.875, 0.375, 0.1343], ["P", 0.625, 0.625, 0.1343], ["P", 0.875, 0.875, 0.1343], ["Ga", 0.0004, 0.0002, 0.0866], ["Ga", 0.2547, 0.2423, 0.0891], ["Ga", 0.9947, 0.5088, 0.0901], ["Ga", 0.2435, 0.7532, 0.0888], ["Ga", 0.5023, 0.9987, 0.0851], ["Ga", 0.7537, 0.2434, 0.0888], ["Ga", 0.5013, 0.5008, 0.0916], ["Ga", 0.749, 0.7504, 0.0872], ["P", 0.1268, 0.376, 0.0507], ["P", 0.3746, 0.1197, 0.0369], ["P", 0.1198, 0.8749, 0.039], ["P", 0.3727, 0.6231, 0.0485], ["P", 0.6257, 0.3733, 0.0481], ["P", 0.8772, 0.1235, 0.0366], ["P", 0.624, 0.871, 0.0342], ["P", 0.8799, 0.6374, 0.043], ["Ga", 0.9889, 0.2879, 0.0022], ["Ga", 0.2624, 0.9711, 0.9904], ["Ga", 0.0042, 0.7746, 0.9801], ["Ga", 0.2614, 0.4826, 0.0056], ["Ga", 0.4917, 0.2723, 0.0004], ["Ga", 0.7679, 0.9844, 0.9874], ["Ga", 0.469, 0.7472, 0.9964], ["Ga", 0.7633, 0.4878, 0.0067], ["Hf", 0.9657, 0.2448, 0.8406], ["O", 0.1009, 0.3502, 0.6919], ["Zr", 0.1068, 0.6891, 0.8268], ["O", 0.8678, 0.3077, 0.8938], ["Hf", 0.1042, 0.8681, 0.7152], ["O", 0.4491, 0.6402, 0.9477], ["O", 0.0943, 0.3567, 0.8685], ["O", 0.0403, 0.0289, 0.6674], ["O", 0.9115, 0.885, 0.7339], ["O", 0.713, 0.1584, 0.6033], ["O", 0.8659, 0.8982, 0.6393], ["Zr", 0.0735, 0.9393, 0.6013], ["O", 0.4461, 0.0056, 0.5709], ["Zr", 0.1715, 0.4504, 0.5443], ["O", 0.6568, 0.4319, 0.7648], ["O", 0.6763, 0.6229, 0.4773], ["O", 0.237, 0.5836, 0.6599], ["O", 0.1121, 0.6017, 0.8843], ["Zr", 0.6194, 0.0855, 0.5473], ["O", 0.2494, 0.7918, 0.8666], ["O", 0.9863, 0.8779, 0.8692], ["Zr", 0.2564, 0.3832, 0.6526], ["O", 0.3575, 0.2648, 0.8835], ["O", 0.6867, 0.9181, 0.5457], ["Zr", 0.0059, 0.4699, 0.9187], ["O", 0.9035, 0.2105, 0.694], ["Hf", 0.1554, 0.9427, 0.8868], ["O", 0.3866, 0.3937, 0.9752], ["O", 0.6737, 0.7634, 0.6343], ["O", 0.7685, 0.6382, 0.5706], ["O", 0.3215, 0.4286, 0.7135], ["O", 0.1007, 0.4403, 0.6119], ["O", 0.9021, 0.4425, 0.7239], ["O", 0.2411, 0.5931, 0.7947], ["O", 0.7443, 0.0634, 0.9322], ["O", 0.9908, 0.1601, 0.7763], ["O", 0.5728, 0.4985, 0.6716], ["O", 0.1823, 0.6891, 0.4782], ["O", 0.3637, 0.9072, 0.4758], ["Hf", 0.7205, 0.577, 0.6386], ["O", 0.3056, 0.3616, 0.5776], ["O", 0.9643, 0.5662, 0.5055], ["O", 0.4329, 0.3007, 0.6506], ["O", 0.8391, 0.5508, 0.8818], ["Zr", 0.8185, 0.939, 0.884], ["O", 0.1582, 0.6294, 0.5636], ["O", 0.5814, 0.2867, 0.9477], ["O", 0.7303, 0.1267, 0.7628], ["O", 0.622, 0.4081, 0.8752], ["Zr", 0.4089, 0.5271, 0.8182], ["O", 0.132, 0.8519, 0.7902], ["O", 0.7571, 0.9071, 0.8193], ["O", 0.5542, 0.4214, 0.5039], ["Hf", 0.3785, 0.1254, 0.6245], ["O", 0.8548, 0.8558, 0.9564], ["O", 0.0242, 0.1045, 0.4894], ["O", 0.9468, 0.6358, 0.9492], ["O", 0.2886, 0.4138, 0.4955], ["Zr", 0.7345, 0.5012, 0.8265], ["O", 0.7741, 0.6613, 0.6993], ["O", 0.7178, 0.0314, 0.6812], ["O", 0.9045, 0.8351, 0.4785], ["O", 0.2953, 0.035, 0.8405], ["Zr", 0.7803, 0.3053, 0.7416], ["Hf", 0.5048, 0.4191, 0.7242], ["Hf", 0.2998, 0.9963, 0.5317], ["Hf", 0.8566, 0.0916, 0.6419], ["O", 0.7018, 0.7906, 0.8861], ["O", 0.1885, 0.0278, 0.7369], ["O", 0.4494, 0.5866, 0.7527], ["Zr", 0.862, 0.0196, 0.7822], ["O", 0.5719, 0.6105, 0.833], ["O", 0.9606, 0.2327, 0.6122], ["Zr", 0.4287, 0.1826, 0.8301], ["O", 0.1291, 0.8204, 0.9395], ["O", 0.4487, 0.8262, 0.8033], ["O", 0.9692, 0.5929, 0.8043], ["O", 0.5042, 0.2281, 0.5761], ["O", 0.3684, 0.5297, 0.8835], ["O", 0.0736, 0.6755, 0.723], ["O", 0.5122, 0.1318, 0.4934], ["O", 0.1239, 0.8129, 0.6493], ["Zr", 0.7898, 0.8179, 0.5833], ["Hf", 0.9073, 0.6115, 0.7431], ["O", 0.2252, 0.0464, 0.594], ["O", 0.8358, 0.3474, 0.8062], ["Zr", 0.6971, 0.2335, 0.899], ["Hf", 0.4136, 0.3034, 0.5218], ["Zr", 0.0469, 0.7311, 0.5149], ["O", 0.9789, 0.7741, 0.5795], ["O", 0.9254, 0.033, 0.5767], ["Hf", 0.9522, 0.3802, 0.6527], ["O", 0.5884, 0.1513, 0.8549], ["O", 0.1773, 0.5545, 0.9604], ["Hf", 0.3104, 0.9313, 0.7847], ["O", 0.082, 0.1172, 0.872], ["O", 0.6663, 0.5479, 0.9576], ["Zr", 0.2755, 0.6199, 0.7261], ["O", 0.0909, 0.3117, 0.9526], ["O", 0.4376, 0.0755, 0.7701], ["O", 0.7594, 0.1693, 0.5082], ["O", 0.3527, 0.8414, 0.9679], ["Zr", 0.6238, 0.7804, 0.8049], ["O", 0.4654, 0.0436, 0.6707], ["O", 0.6053, 0.2559, 0.7086], ["O", 0.6264, 0.4663, 0.5897], ["Zr", 0.736, 0.4902, 0.5301], ["Zr", 0.7775, 0.6683, 0.9264], ["Zr", 0.7492, 0.844, 0.6912], ["O", 0.7668, 0.3813, 0.6561], ["Hf", 0.0954, 0.1653, 0.7072], ["Zr", 0.6074, 0.3209, 0.6278], ["O", 0.8473, 0.0994, 0.8476], ["Zr", 0.2656, 0.682, 0.9226], ["O", 0.2747, 0.1658, 0.5077], ["O", 0.9182, 0.5683, 0.6401], ["O", 0.8366, 0.3699, 0.56], ["Zr", 0.1937, 0.2279, 0.9071], ["O", 0.2172, 0.0559, 0.9388], ["O", 0.8857, 0.4032, 0.977], ["Hf", 0.5028, 0.4676, 0.9261], ["O", 0.1504, 0.8902, 0.5384], ["O", 0.2358, 0.1907, 0.6624], ["O", 0.8237, 0.3928, 0.4724], ["O", 0.0615, 0.3132, 0.5228], ["Hf", 0.5728, 0.0687, 0.7228], ["O", 0.7557, 0.6563, 0.7857], ["O", 0.6313, 0.8852, 0.7415], ["O", 0.2851, 0.8046, 0.7263], ["Hf", 0.9176, 0.2107, 0.5453], ["O", 0.4294, 0.3529, 0.7969], ["Zr", 0.0867, 0.6396, 0.6241]]}, "definitions": "The barrier for holes is the channel's valence edge less the insulator's, and that for electrons is the insulator's conduction edge less the channel's. By our own rule, the glass's valence edge passes over one filled level for every 20 anions, which in oxides usually puts it 0.2 to 0.7 eV under the highest, and with nitrogen can put it further. Its conduction edge passes over up to as many empty levels that are spread over fewer than ten atoms.", "run_times": ["r²SCAN and HSE06 on the channel's crystal in our DFT code (8 atoms): 15 s on 16 vCPUs (AMD EPYC).", "melt, quench and vibrations of the glass with PET-MAD, 6 runs (99 atoms): 1,718 to 1,877 s each on 4 vCPUs (AMD EPYC).", "r²SCAN relaxation of the glass in our DFT code, 6 runs (99 atoms): 141 to 843 s each on 16 vCPUs (AMD EPYC, Intel Xeon).", "levels of the glass in our DFT code, once with HSE06 and twice with dielectric-dependent PBE0, 6 runs (99 atoms): 269 to 452 s each on 16 vCPUs (AMD EPYC).", "melt and quench of the insulator on the channel with PET-MAD, 10 runs (220 atoms): 642 to 1,605 s each on 16 vCPUs (AMD EPYC, Intel Xeon).", "r²SCAN relaxation of the stack in our DFT code, 10 runs (220 atoms): 181 to 743 s each on 16 vCPUs (AMD EPYC, Intel Xeon)."]}